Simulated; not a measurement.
{"formula": "Gd3BiRu4O14", "space_group": "R-3m", "property": "relaxed structure and formation energy", "method": {"name": "r²SCAN", "program": "dft", "known_error": "On oxides and halides in our tests, it missed measured formation enthalpies by 0.07 eV per atom and volumes by 1% on average. Its competing phases and elements may have used any of our builds. Put on one zero, their energies agreed within 0.13 meV per atom in nine of ten, but about one magnetic run in fifty ended in another state."}, "notes": ["A learned potential took the relaxation's first steps, and DFT finished it. No distortion of lower symmetry was looked for, except any that an order of spins or orbitals brings, so the crystal may be unstable against one.", "The values with spin–orbit coupling rest on a further run, with no atom moved and the spins started along c. All the others leave it out. In our tests on four compounds of Pb, formation energies lay 0.12 eV per atom below measured enthalpies on average without the coupling, and 0.03 below with it.", "The hull is built from a list of measured and predicted phases of these elements, in the same method. Most of those were relaxed by a learned potential and then loosely by DFT, which in a few left the potential's cell as it was.", "In our tests the cohesive energies of 22 transition metals missed by 0.4 eV per atom on average, and a compound carries its elements' errors in proportion.", "Without spin–orbit coupling, which lowers free atoms of Tl, Pb, Bi and Po, the cohesive energy is too high.", "A label such as Ru1 counts that element's sites, in the structure's order.", "Our list of phases has no other structure of this formula, so none was compared.", "Its gap is called direct or indirect in the zone of the magnetic cell, which is twice as large as the crystal's primitive cell and folds its bands.", "The magnetic orders were compared without spin–orbit coupling, which is strong on Ru, and can change which is lowest.", "r²SCAN can choose the wrong magnetic order, or give one to a crystal that really has none."], "caution": "Some of these results are doubtful; see the notes after them.", "values": {"formation_energy_eV_per_atom": -2.101, "energy_above_hull_meV_per_atom": 3, "cohesive_energy_eV_per_atom": 5.71, "band_gap_eV": 0.16, "gap_is_direct": false, "least_direct_gap_eV": 0.3, "density_g_per_cm3": 8.05, "volume_Å3_per_atom": 12.28, "magnetic_order": "antiferromagnetic", "kind_of_order_is_decided_in_this_method": true, "net_moment_μB_per_formula_unit": 0.0, "formation_energy_with_spin_orbit_eV_per_atom": -2.08, "band_gap_with_spin_orbit_eV": 0.15, "dimensions_of_bonding": 3, "is_polar": false, "nearest_neighbours_Å": {"Ru–O": 2.0, "Gd–O": 2.21, "Bi–O": 2.26}, "neighbours": {"Gd": "8 O (2 at 2.21 and 6 at 2.49 Å, the nearest two 180° apart)", "Bi": "8 O (2 at 2.26 and 6 at 2.52 Å)", "Ru1 and Ru2": "6 O at 2.00 to 2.01 Å [RuO₆ octahedron, angles 82 to 98°]", "O1": "3 Gd at 2.21 Å and 1 Bi at 2.26 Å", "O2": "2 Ru at 2.00 Å (131° apart), 1 Gd at 2.49 Å and 1 Bi at 2.52 Å", "O3": "2 Ru at 2.00 and 2.01 Å (129° apart) and 2 Gd at 2.49 Å"}, "shortest_distances_of_other_pairs_Å": {"Gd–Bi": 3.62, "Gd–Ru": 3.62, "Ru–Ru": 3.62, "Gd–Gd": 3.63, "Bi–Ru": 3.63}, "lowest_mixture_of_other_formulas": [{"formula": "Gd2Ru2O7", "space_group": "Fd-3m", "share_of_atoms": 0.75, "formation_energy_eV_per_atom": -2.395, "structure_is_from": "the Materials Project"}, {"formula": "RuO2", "space_group": "P4_2/mnm", "share_of_atoms": 0.136, "formation_energy_eV_per_atom": -1.193, "structure_is_from": "the Materials Project"}, {"formula": "Bi2O3", "space_group": "P2_1/c", "share_of_atoms": 0.114, "formation_energy_eV_per_atom": -1.284, "structure_is_from": "the Materials Project"}], "energy_above_that_mixture_meV_per_atom": 3}, "structure": {"cell": {"a": 7.27, "c": 17.707}, "sites": [["Gd", "9d", 0.5, 0, 0.5], ["Bi", "3a", 0, 0, 0], ["Ru", "3b", 0, 0, 0.5], ["Ru", "9e", 0.5, 0, 0], ["O", "6c", 0, 0, 0.1275], ["O", "18h", 0.1371, 0.8629, 0.6944], ["O", "18h", 0.1391, 0.8609, 0.4447]], "relaxed_in": "r²SCAN", "before_relaxation": {"source": "a calculated one from the Alexandria database", "space_group": "R-3m", "cell": {"a": 7.337, "c": 17.812}, "sites": [["Gd", "9d", 0.5, 0, 0.5], ["Bi", "3a", 0, 0, 0], ["Ru", "3b", 0, 0, 0.5], ["Ru", "9e", 0.5, 0, 0], ["O", "6c", 0, 0, 0.1284], ["O", "18h", 0.1376, 0.8624, 0.6935], ["O", "18h", 0.1385, 0.8615, 0.4442]]}}, "notes_on_the_results": {"notes": ["Through its 8 O, Gd shares edges with 4 Gd, 2 Bi and 6 Ru. Through its 8 O, Bi shares edges with 6 Gd and 6 Ru. Through its 6 O, Ru1 shares edges with 6 Gd, and corners with 6 Ru (Ru–O–Ru 129°). Through its 6 O, Ru2 shares edges with 4 Gd and 2 Bi, and corners with 6 Ru (Ru–O–Ru 129 to 131°).", "The formation energy is relative to ferromagnetic hcp Gd, rhombohedral Bi, hcp Ru and O₂ molecules.", "The relaxed crystal is itself among the listed phases, one built by analogy with a form of Sm₃BiRu₄O₁₄.", "In its magnetic order, a distortion shifts atoms by up to 0.09 Å, which is averaged out in the structure that is given. Before that averaging, Gd has 8 O at 2.21 to 2.51 Å; Ru2 has 6 O at 1.98 to 2.02 Å.", "Spin–orbit coupling changes the gap by at most a third, and on average narrows the direct gaps by under a third of the least one, so the bands are taken not to be inverted by it. Its band edges weren't searched for again with spin–orbit coupling, so its gap with that may be too wide.", "Without a U, the gap in r²SCAN of a compound with moments on an open d shell can be several times too narrow."]}, "run_times": {"relaxation_and_ground_state": ["The learned potential PET-OMat, first guess at the structure, which DFT may not use (22 atoms): 11 s on 4 vCPUs (AMD EPYC).", "r²SCAN single point, 5 runs (22 atoms, spin-polarised): from 26 s to 36 s (both of those: 4×4×4 k-mesh, light settings) on 4 vCPUs (Intel Xeon), summing to 2.7 min.", "r²SCAN single point, 25 runs (spin-polarised): from 12 s (22 atoms, 4×4×4 k-mesh, light settings) to 6.1 min (44 atoms, 216 k-points) on 16 vCPUs (Intel Xeon), summing to 18 min.", "r²SCAN relaxation, 4 runs (spin-polarised): from 32 s (22 atoms, 5×5×5 k-mesh, 7 steps) to 1.7 min (44 atoms, 36 k-points, 8 steps) on 16 vCPUs (Intel Xeon), summing to 3.8 min.", "r²SCAN single point with band energies, 3 runs (44 atoms, spin-polarised): from 84 s (24 k-points, bands at 13 k-points) to 4.7 min (216 k-points, bands at 95 k-points) on 16 vCPUs (Intel Xeon), summing to 9.6 min.", "r²SCAN+SOC single point with band energies (44 atoms, 24 k-points, bands at 13 k-points): 3.0 min on 16 vCPUs (Intel Xeon).", "Together these used 9.4 vCPU-hours."]}}